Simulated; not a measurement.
{"formula": "Ni2CrTi3(PO4)6", "space_group": "R3", "property": "band gap", "method": {"name": "HSE06, without phonons or spin–orbit coupling", "program": "dft", "known_error": "In our tests on 44 magnetic insulators of 3d metals, HSE06 missed the measured gap, mostly an edge of absorption, by 0.7 eV on average, and was usually too wide."}, "notes": ["HSE06 can hold up moments and open a false gap in a compound that is really a metal, as many with one d electron or a mixed valence are.", "Coordinates of k are in the reciprocal axes of the conventional cell.", "The remaining notes are on the crystal's structure and ground state.", "r²SCAN+U can choose the wrong magnetic order, or give one to a crystal that really has none."], "caution": "The crystal's structure or ground state is in some doubt; see the notes after the results.", "structure": {"cell": {"a": 8.557, "c": 20.362}, "sites": [["Ni", "3a", 0, 0, -0.0002], ["Ni", "3a", 0, 0, 0.4987], ["Cr", "3a", 0, 0, 0.6388], ["Ti", "3a", 0, 0, 0.1448], ["Ti", "3a", 0, 0, 0.3579], ["Ti", "3a", 0, 0, 0.8545], ["P", "9b", 0.0037, 0.2946, 0.7476], ["P", "9b", 0.001, 0.7022, 0.2508], ["O", "9b", 0.0056, 0.8001, 0.3127], ["O", "9b", 0.0184, 0.1967, 0.8088], ["O", "9b", 0.0114, 0.8338, 0.9231], ["O", "9b", 0.0218, 0.1901, 0.4261], ["O", "9b", 0.1364, 0.4717, 0.3528], ["O", "9b", 0.1481, 0.677, 0.857], ["O", "9b", 0.1698, 0.4878, 0.7424], ["O", "9b", 0.1688, 0.6837, 0.2393]], "relaxed_in": "r²SCAN+U (U = 2.4 eV on Ni, 1 eV on Cr and 1.4 eV on Ti)", "starting_structure": "a calculated one from the Materials Project"}, "values": {"band_gap_eV": 1.45, "gap_type": "direct", "valence_top_at": "zone-boundary point k = (0, 0, 1.5)", "conduction_bottom_at": "zone-boundary point k = (0, 0, 1.5)", "least_direct_gap_eV": 1.45, "sizes_of_the_largest_moments_within_atomic_spheres_μB": {"Cr": 2.42, "Ni": 1.78, "Ti": 0.69}}, "ground_state": {"method": "r²SCAN+U", "program": "dft", "energy_above_hull_meV_per_atom": 16, "band_gap_eV": 0.65, "magnetic_order": "ferrimagnetic", "kind_of_order_is_decided_in_this_method": false}, "notes_on_the_results": {"notes": ["Both edges belong to the majority spin.", "The remaining notes are on the crystal's structure and ground state.", "The lowest calculated mixture of competing phases rests on the fitted energy of Ni, with which that metal's compounds are usually off by 0.1 eV for each of its atoms, and seldom by over 0.3. Alloys and other metal-rich compounds of Ni are left out in r²SCAN+U, and one of them might lower the mixture.", "The magnetic order is undecided, since the lowest states are too close to rank with confidence.", "The gap depends on the order: in r²SCAN+U and on the same k-points, another state, with opposed spins and no net moment, has a gap that is 0.05 eV wider."]}, "run_times": {"this_property": ["HSE06 single point with band energies (36 atoms, 16 k-points, bands at 2 k-points, spin-polarised): 1.8 min on 16 vCPUs (AMD EPYC)."]}}